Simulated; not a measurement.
{"series": "dissociative adsorption, as the reaction changes (crystal: 4H-SiC; face: (000-1); cover of the other sites: H; at two neighbouring top atoms (bare C and bare C))", "what_changes": "the reaction", "about": "These values are gathered from the members' own records, and the series may have further members that aren't given here. A pair of members is compared in the methods that have both. The methods disagree on it if two put it in opposite orders, each by more than any stated margin, and it's otherwise too close to tell if one is within that margin. Signs are counted likewise. A percentage is null where the mean size is within the margin. Agreement between methods doesn't show that they're right.", "quantities": [{"quantity": "the barrier from the lowest earlier minimum on the surface to the saddle, in eV", "methods_and_checks": ["Plane-wave PAW DFT on slabs in the DFT code, with no zero-point terms. A learned potential proposed the structures, r²SCAN+rVV10 converged them, and any other method is a single point on those. This sort of step missed our check against measurements. Against 3 measured activation energies of hydrides' and HCl's sticking on Si(001) and Ge(001), with zero-point terms added and the lowest of our mechanisms for each, r²SCAN+rVV10 was off by 0.33 eV on average (98% of their mean size), and too low in each. On the same structures the error was 0.26 eV (77%) in HSE06-D3(BJ), 0.21 eV (62%) in rev-vdW-DF2, 0.19 eV (57%) in RPBE. An apparent activation energy of sticking is only a rough measure of the saddle's energy from the gas. RPBE has no dispersion term, so can put a state that dispersion binds, as it does a large adsorbed molecule, far too high. The methods' agreement is therefore also counted without it."], "members": [{"member": "Al(CH₃)₃(g) → Al(CH₃)₂* + CH₃*", "note": "A path with no barrier was found."}, {"member": "AlCl₃(g) → AlCl₂* + Cl*", "note": "No stable product was found."}, {"member": "B(CH₃)₃(g) → B(CH₃)₂* + CH₃*", "note": "No path was found."}, {"member": "BH₃(g) → BH₂* + H*", "note": "A path with no barrier was found."}, {"member": "CH₃Cl(g) → CH₃* + Cl*", "note": "Its own record lists a doubt.", "r²SCAN+rVV10": 1.12, "HSE06-D3(BJ)": 1.19, "rev-vdW-DF2": 0.78, "RPBE": 1.21}, {"member": "C₃H₈(g) → CH(CH₃)₂* + H*", "note": "Only a part of the step has a saddle."}, {"member": "GeH₄(g) → GeH₃* + H*", "note": "Only a part of the step has a saddle."}, {"member": "H₂O(g) → OH* + H*", "note": "Its own record lists a doubt. The program warned of one of its states in RPBE.", "r²SCAN+rVV10": 0.79, "HSE06-D3(BJ)": 0.83, "rev-vdW-DF2": 0.69, "RPBE": 0.74}, {"member": "NH₃(g) → NH₂* + H*", "note": "Its own record lists a doubt.", "r²SCAN+rVV10": 0.04, "HSE06-D3(BJ)": 0.05, "rev-vdW-DF2": 0.02, "RPBE": 0.02, "ωB97M-V": 0.11}, {"member": "PH₃(g) → PH₂* + H*", "note": "Its own record lists a doubt.", "r²SCAN+rVV10": 0.03, "HSE06-D3(BJ)": 0.02, "rev-vdW-DF2": -0.01, "RPBE": 0.0, "ωB97M-V": 0.1}, {"member": "SiCl₃CH₃(g) → SiCl₂CH₃* + Cl*", "note": "Its own record lists a doubt.", "r²SCAN+rVV10": 1.1, "HSE06-D3(BJ)": 1.02, "rev-vdW-DF2": 0.75, "RPBE": 1.31}, {"member": "SiCl₄(g) → SiCl₃* + Cl*", "note": "Its own record lists a doubt.", "r²SCAN+rVV10": 1.14, "HSE06-D3(BJ)": 1.1, "rev-vdW-DF2": 0.73, "RPBE": 1.29}, {"member": "SiF₄(g) → SiF₃* + F*", "note": "Its own record lists a doubt. One of its states has partly filled levels, and so no true spin state.", "r²SCAN+rVV10": 0.54, "HSE06-D3(BJ)": 0.76, "rev-vdW-DF2": 0.34, "RPBE": 0.66}, {"member": "SiHCl₃(g) → SiCl₃* + H*", "note": "Its own record lists a doubt. The program warned of one of its states in rev-vdW-DF2 and RPBE.", "r²SCAN+rVV10": 0.09, "HSE06-D3(BJ)": 0.05, "rev-vdW-DF2": 0.01, "RPBE": 0.04}, {"member": "SiHCl₃(g) → SiHCl₂* + Cl*", "note": "Its own record lists a doubt.", "r²SCAN+rVV10": 0.73, "HSE06-D3(BJ)": 0.77, "rev-vdW-DF2": 0.38, "RPBE": 0.86}, {"member": "SiH₂Cl₂(g) → SiHCl₂* + H*", "note": "Its own record lists a doubt. The program warned of one of its states in rev-vdW-DF2 and RPBE.", "r²SCAN+rVV10": 0.16, "HSE06-D3(BJ)": 0.12, "rev-vdW-DF2": 0.08, "RPBE": 0.08}, {"member": "SiH₂Cl₂(g) → SiH₂Cl* + Cl*", "note": "Its own record lists a doubt. The program warned of one of its states in rev-vdW-DF2 and RPBE.", "r²SCAN+rVV10": 0.42, "HSE06-D3(BJ)": 0.48, "rev-vdW-DF2": 0.11, "RPBE": 0.49}, {"member": "SiH₃CH₃(g) → SiH₂CH₃* + H*", "note": "Its own record lists a doubt.", "r²SCAN+rVV10": 0.35, "HSE06-D3(BJ)": 0.33, "rev-vdW-DF2": 0.11, "RPBE": 0.33}, {"member": "SiH₃Cl(g) → SiH₃* + Cl*", "note": "Its own record lists a doubt. The program warned of one of its states in rev-vdW-DF2 and RPBE.", "r²SCAN+rVV10": 0.56, "HSE06-D3(BJ)": 0.56, "rev-vdW-DF2": 0.5, "RPBE": 0.77}, {"member": "SiH₄(g) → SiH₃* + H*", "note": "Its own record lists a doubt.", "r²SCAN+rVV10": 0.27, "HSE06-D3(BJ)": 0.26, "rev-vdW-DF2": 0.05, "RPBE": 0.32}, {"member": "Si₂H₆(g) → SiH₃* + SiH₃*", "note": "No path was found."}], "agreement": {"margin": 0.03, "all methods but RPBE": {"on_each_member's_sign": {"agree": 11, "disagree": 0, "too_close_to_tell": 3}, "on_each_pair's_order": {"agree": 77, "disagree": 2, "too_close_to_tell": 12}}, "all methods": {"on_each_member's_sign": {"agree": 11, "disagree": 0, "too_close_to_tell": 3}, "on_each_pair's_order": {"agree": 74, "disagree": 5, "too_close_to_tell": 12}}, "HSE06-D3(BJ) against r²SCAN+rVV10": {"on_each_member's_sign": {"agree": 13, "disagree": 0, "too_close_to_tell": 1}, "on_each_pair's_order": {"agree": 84, "disagree": 0, "too_close_to_tell": 7}, "mean_difference": 0.0143, "mean_absolute_difference_as_percent_of_the_mean_size": 9.3, "mean_absolute_difference_in_changes_between_members_as_percent_of_their_mean_size": 16.2}, "rev-vdW-DF2 against r²SCAN+rVV10": {"on_each_member's_sign": {"agree": 11, "disagree": 0, "too_close_to_tell": 3}, "on_each_pair's_order": {"agree": 78, "disagree": 1, "too_close_to_tell": 12}, "mean_difference": -0.2, "mean_absolute_difference_as_percent_of_the_mean_size": 38.1, "mean_absolute_difference_in_changes_between_members_as_percent_of_their_mean_size": 33.8}, "ωB97M-V against r²SCAN+rVV10": {"on_each_member's_sign": {"agree": 1, "disagree": 0, "too_close_to_tell": 1}, "on_each_pair's_order": {"agree": 0, "disagree": 0, "too_close_to_tell": 1}, "mean_difference": 0.07, "mean_absolute_difference_as_percent_of_the_mean_size": 200.0, "mean_absolute_difference_in_changes_between_members_as_percent_of_their_mean_size": null}, "RPBE against r²SCAN+rVV10": {"on_each_member's_sign": {"agree": 12, "disagree": 0, "too_close_to_tell": 2}, "on_each_pair's_order": {"agree": 82, "disagree": 1, "too_close_to_tell": 8}, "mean_difference": 0.0557, "mean_absolute_difference_as_percent_of_the_mean_size": 17.4, "mean_absolute_difference_in_changes_between_members_as_percent_of_their_mean_size": 24.7}}}, {"quantity": "the largest rise on the whole way from the reactants to the products, any desorption included, in eV", "methods_and_checks": ["Plane-wave PAW DFT on slabs in the DFT code, with no zero-point terms. A learned potential proposed the structures, r²SCAN+rVV10 converged them, and any other method is a single point on those. This sort of step missed our check against measurements. Against 3 measured activation energies of hydrides' and HCl's sticking on Si(001) and Ge(001), with zero-point terms added and the lowest of our mechanisms for each, r²SCAN+rVV10 was off by 0.33 eV on average (98% of their mean size), and too low in each. On the same structures the error was 0.26 eV (77%) in HSE06-D3(BJ), 0.21 eV (62%) in rev-vdW-DF2, 0.19 eV (57%) in RPBE. An apparent activation energy of sticking is only a rough measure of the saddle's energy from the gas. RPBE has no dispersion term, so can put a state that dispersion binds, as it does a large adsorbed molecule, far too high. The methods' agreement is therefore also counted without it."], "members": [{"member": "Al(CH₃)₃(g) → Al(CH₃)₂* + CH₃*", "note": "A path with no barrier was found. The rise from the adsorbed complex is unknown."}, {"member": "AlCl₃(g) → AlCl₂* + Cl*", "note": "No stable product was found."}, {"member": "B(CH₃)₃(g) → B(CH₃)₂* + CH₃*", "note": "No path was found."}, {"member": "BH₃(g) → BH₂* + H*", "note": "A path with no barrier was found. The rise from the adsorbed complex is unknown."}, {"member": "CH₃Cl(g) → CH₃* + Cl*", "note": "Its own record lists a doubt.", "r²SCAN+rVV10": 1.12, "HSE06-D3(BJ)": 1.19, "rev-vdW-DF2": 0.78, "RPBE": 1.27}, {"member": "C₃H₈(g) → CH(CH₃)₂* + H*", "note": "Its own record lists a doubt.", "r²SCAN+rVV10": 0.44, "HSE06-D3(BJ)": 0.48, "rev-vdW-DF2": 0.37, "RPBE": 0.74}, {"member": "GeH₄(g) → GeH₃* + H*", "note": "Its own record lists a doubt. The program warned of one of its states in rev-vdW-DF2 and RPBE.", "r²SCAN+rVV10": 0.12, "HSE06-D3(BJ)": 0.1, "rev-vdW-DF2": 0.07, "RPBE": 0.19}, {"member": "H₂O(g) → OH* + H*", "note": "Its own record lists a doubt. The program warned of one of its states in RPBE.", "r²SCAN+rVV10": 0.79, "HSE06-D3(BJ)": 0.83, "rev-vdW-DF2": 0.69, "RPBE": 0.74}, {"member": "NH₃(g) → NH₂* + H*", "note": "Its own record lists a doubt.", "r²SCAN+rVV10": 0.04, "HSE06-D3(BJ)": 0.05, "rev-vdW-DF2": 0.02, "RPBE": 0.02, "ωB97M-V": 0.11}, {"member": "PH₃(g) → PH₂* + H*", "note": "Its own record lists a doubt.", "r²SCAN+rVV10": 0.03, "HSE06-D3(BJ)": 0.02, "rev-vdW-DF2": -0.01, "RPBE": 0.0, "ωB97M-V": 0.1}, {"member": "SiCl₃CH₃(g) → SiCl₂CH₃* + Cl*", "note": "Its own record lists a doubt.", "r²SCAN+rVV10": 1.1, "HSE06-D3(BJ)": 1.02, "rev-vdW-DF2": 0.75, "RPBE": 1.49}, {"member": "SiCl₄(g) → SiCl₃* + Cl*", "note": "Its own record lists a doubt.", "r²SCAN+rVV10": 1.14, "HSE06-D3(BJ)": 1.1, "rev-vdW-DF2": 0.73, "RPBE": 1.52}, {"member": "SiF₄(g) → SiF₃* + F*", "note": "Its own record lists a doubt. One of its states has partly filled levels, and so no true spin state.", "r²SCAN+rVV10": 0.54, "HSE06-D3(BJ)": 0.76, "rev-vdW-DF2": 0.34, "RPBE": 0.82}, {"member": "SiHCl₃(g) → SiCl₃* + H*", "note": "Its own record lists a doubt. The program warned of one of its states in rev-vdW-DF2 and RPBE.", "r²SCAN+rVV10": 0.09, "HSE06-D3(BJ)": 0.05, "rev-vdW-DF2": 0.01, "RPBE": 0.22}, {"member": "SiHCl₃(g) → SiHCl₂* + Cl*", "note": "Its own record lists a doubt.", "r²SCAN+rVV10": 0.73, "HSE06-D3(BJ)": 0.77, "rev-vdW-DF2": 0.38, "RPBE": 1.09}, {"member": "SiH₂Cl₂(g) → SiHCl₂* + H*", "note": "Its own record lists a doubt. The program warned of one of its states in rev-vdW-DF2 and RPBE.", "r²SCAN+rVV10": 0.16, "HSE06-D3(BJ)": 0.12, "rev-vdW-DF2": 0.08, "RPBE": 0.25}, {"member": "SiH₂Cl₂(g) → SiH₂Cl* + Cl*", "note": "Its own record lists a doubt. The program warned of one of its states in rev-vdW-DF2 and RPBE.", "r²SCAN+rVV10": 0.42, "HSE06-D3(BJ)": 0.48, "rev-vdW-DF2": 0.11, "RPBE": 0.68}, {"member": "SiH₃CH₃(g) → SiH₂CH₃* + H*", "note": "Its own record lists a doubt.", "r²SCAN+rVV10": 0.35, "HSE06-D3(BJ)": 0.33, "rev-vdW-DF2": 0.11, "RPBE": 0.48}, {"member": "SiH₃Cl(g) → SiH₃* + Cl*", "note": "Its own record lists a doubt. The program warned of one of its states in rev-vdW-DF2 and RPBE.", "r²SCAN+rVV10": 0.56, "HSE06-D3(BJ)": 0.56, "rev-vdW-DF2": 0.5, "RPBE": 0.97}, {"member": "SiH₄(g) → SiH₃* + H*", "note": "Its own record lists a doubt.", "r²SCAN+rVV10": 0.27, "HSE06-D3(BJ)": 0.26, "rev-vdW-DF2": 0.05, "RPBE": 0.46}, {"member": "Si₂H₆(g) → SiH₃* + SiH₃*", "note": "No path was found."}], "agreement": {"margin": 0.03, "all methods but RPBE": {"on_each_member's_sign": {"agree": 13, "disagree": 0, "too_close_to_tell": 3}, "on_each_pair's_order": {"agree": 100, "disagree": 2, "too_close_to_tell": 18}}, "all methods": {"on_each_member's_sign": {"agree": 13, "disagree": 0, "too_close_to_tell": 3}, "on_each_pair's_order": {"agree": 94, "disagree": 7, "too_close_to_tell": 19}}, "HSE06-D3(BJ) against r²SCAN+rVV10": {"on_each_member's_sign": {"agree": 15, "disagree": 0, "too_close_to_tell": 1}, "on_each_pair's_order": {"agree": 110, "disagree": 0, "too_close_to_tell": 10}, "mean_difference": 0.0137, "mean_absolute_difference_as_percent_of_the_mean_size": 9.4, "mean_absolute_difference_in_changes_between_members_as_percent_of_their_mean_size": 15.9}, "rev-vdW-DF2 against r²SCAN+rVV10": {"on_each_member's_sign": {"agree": 13, "disagree": 0, "too_close_to_tell": 3}, "on_each_pair's_order": {"agree": 101, "disagree": 1, "too_close_to_tell": 18}, "mean_difference": -0.183, "mean_absolute_difference_as_percent_of_the_mean_size": 37.0, "mean_absolute_difference_in_changes_between_members_as_percent_of_their_mean_size": 34.7}, "ωB97M-V against r²SCAN+rVV10": {"on_each_member's_sign": {"agree": 1, "disagree": 0, "too_close_to_tell": 1}, "on_each_pair's_order": {"agree": 0, "disagree": 0, "too_close_to_tell": 1}, "mean_difference": 0.07, "mean_absolute_difference_as_percent_of_the_mean_size": 200.0, "mean_absolute_difference_in_changes_between_members_as_percent_of_their_mean_size": null}, "RPBE against r²SCAN+rVV10": {"on_each_member's_sign": {"agree": 14, "disagree": 0, "too_close_to_tell": 2}, "on_each_pair's_order": {"agree": 107, "disagree": 3, "too_close_to_tell": 10}, "mean_difference": 0.19, "mean_absolute_difference_as_percent_of_the_mean_size": 41.0, "mean_absolute_difference_in_changes_between_members_as_percent_of_their_mean_size": 40.9}}}, {"quantity": "the saddle's energy from the gas, in eV", "methods_and_checks": ["Plane-wave PAW DFT on slabs in the DFT code, with no zero-point terms. A learned potential proposed the structures, r²SCAN+rVV10 converged them, and any other method is a single point on those. This sort of step missed our check against measurements. Against 3 measured activation energies of hydrides' and HCl's sticking on Si(001) and Ge(001), with zero-point terms added and the lowest of our mechanisms for each, r²SCAN+rVV10 was off by 0.33 eV on average (98% of their mean size), and too low in each. On the same structures the error was 0.26 eV (77%) in HSE06-D3(BJ), 0.21 eV (62%) in rev-vdW-DF2, 0.19 eV (57%) in RPBE. An apparent activation energy of sticking is only a rough measure of the saddle's energy from the gas. RPBE has no dispersion term, so can put a state that dispersion binds, as it does a large adsorbed molecule, far too high. The methods' agreement is therefore also counted without it."], "members": [{"member": "Al(CH₃)₃(g) → Al(CH₃)₂* + CH₃*", "note": "A path with no barrier was found."}, {"member": "AlCl₃(g) → AlCl₂* + Cl*", "note": "No stable product was found."}, {"member": "B(CH₃)₃(g) → B(CH₃)₂* + CH₃*", "note": "No path was found."}, {"member": "BH₃(g) → BH₂* + H*", "note": "A path with no barrier was found."}, {"member": "CH₃Cl(g) → CH₃* + Cl*", "note": "Its own record lists a doubt.", "r²SCAN+rVV10": 0.84, "HSE06-D3(BJ)": 0.84, "rev-vdW-DF2": 0.5, "RPBE": 1.27}, {"member": "C₃H₈(g) → CH(CH₃)₂* + H*", "note": "Only a part of the step has a saddle."}, {"member": "GeH₄(g) → GeH₃* + H*", "note": "Only a part of the step has a saddle."}, {"member": "H₂O(g) → OH* + H*", "note": "Its own record lists a doubt. The program warned of one of its states in RPBE.", "r²SCAN+rVV10": 0.47, "HSE06-D3(BJ)": 0.52, "rev-vdW-DF2": 0.36, "RPBE": 0.65}, {"member": "NH₃(g) → NH₂* + H*", "note": "Its own record lists a doubt.", "r²SCAN+rVV10": -0.94, "HSE06-D3(BJ)": -1.16, "rev-vdW-DF2": -1.22, "RPBE": -0.56, "ωB97M-V": -1.27}, {"member": "PH₃(g) → PH₂* + H*", "note": "Its own record lists a doubt.", "r²SCAN+rVV10": -1.58, "HSE06-D3(BJ)": -1.91, "rev-vdW-DF2": -1.71, "RPBE": -0.97, "ωB97M-V": -1.83}, {"member": "SiCl₃CH₃(g) → SiCl₂CH₃* + Cl*", "note": "Its own record lists a doubt.", "r²SCAN+rVV10": 0.67, "HSE06-D3(BJ)": 0.41, "rev-vdW-DF2": 0.32, "RPBE": 1.49}, {"member": "SiCl₄(g) → SiCl₃* + Cl*", "note": "Its own record lists a doubt.", "r²SCAN+rVV10": 0.74, "HSE06-D3(BJ)": 0.52, "rev-vdW-DF2": 0.35, "RPBE": 1.52}, {"member": "SiF₄(g) → SiF₃* + F*", "note": "Its own record lists a doubt. One of its states has partly filled levels, and so no true spin state.", "r²SCAN+rVV10": 0.22, "HSE06-D3(BJ)": 0.4, "rev-vdW-DF2": 0.06, "RPBE": 0.82}, {"member": "SiHCl₃(g) → SiCl₃* + H*", "note": "Its own record lists a doubt. The program warned of one of its states in rev-vdW-DF2 and RPBE.", "r²SCAN+rVV10": -0.31, "HSE06-D3(BJ)": -0.55, "rev-vdW-DF2": -0.4, "RPBE": 0.22}, {"member": "SiHCl₃(g) → SiHCl₂* + Cl*", "note": "Its own record lists a doubt.", "r²SCAN+rVV10": 0.35, "HSE06-D3(BJ)": 0.19, "rev-vdW-DF2": 0.0, "RPBE": 1.09}, {"member": "SiH₂Cl₂(g) → SiHCl₂* + H*", "note": "Its own record lists a doubt. The program warned of one of its states in rev-vdW-DF2 and RPBE.", "r²SCAN+rVV10": -0.22, "HSE06-D3(BJ)": -0.43, "rev-vdW-DF2": -0.31, "RPBE": 0.25}, {"member": "SiH₂Cl₂(g) → SiH₂Cl* + Cl*", "note": "Its own record lists a doubt.", "r²SCAN+rVV10": 0.05, "HSE06-D3(BJ)": -0.05, "rev-vdW-DF2": -0.25, "RPBE": 0.68}, {"member": "SiH₃CH₃(g) → SiH₂CH₃* + H*", "note": "Its own record lists a doubt.", "r²SCAN+rVV10": 0.03, "HSE06-D3(BJ)": -0.13, "rev-vdW-DF2": -0.22, "RPBE": 0.48}, {"member": "SiH₃Cl(g) → SiH₃* + Cl*", "note": "Its own record lists a doubt. The program warned of one of its states in rev-vdW-DF2 and RPBE.", "r²SCAN+rVV10": 0.25, "HSE06-D3(BJ)": 0.1, "rev-vdW-DF2": 0.18, "RPBE": 0.97}, {"member": "SiH₄(g) → SiH₃* + H*", "note": "Its own record lists a doubt.", "r²SCAN+rVV10": 0.01, "HSE06-D3(BJ)": -0.12, "rev-vdW-DF2": -0.21, "RPBE": 0.46}, {"member": "Si₂H₆(g) → SiH₃* + SiH₃*", "note": "No path was found."}], "agreement": {"margin": 0.03, "all methods but RPBE": {"on_each_member's_sign": {"agree": 10, "disagree": 1, "too_close_to_tell": 3}, "on_each_pair's_order": {"agree": 81, "disagree": 5, "too_close_to_tell": 5}}, "all methods": {"on_each_member's_sign": {"agree": 8, "disagree": 5, "too_close_to_tell": 1}, "on_each_pair's_order": {"agree": 74, "disagree": 10, "too_close_to_tell": 7}}, "HSE06-D3(BJ) against r²SCAN+rVV10": {"on_each_member's_sign": {"agree": 11, "disagree": 1, "too_close_to_tell": 2}, "on_each_pair's_order": {"agree": 84, "disagree": 2, "too_close_to_tell": 5}, "mean_difference": -0.139, "mean_absolute_difference_as_percent_of_the_mean_size": 36.1, "mean_absolute_difference_in_changes_between_members_as_percent_of_their_mean_size": 20.7}, "rev-vdW-DF2 against r²SCAN+rVV10": {"on_each_member's_sign": {"agree": 10, "disagree": 1, "too_close_to_tell": 3}, "on_each_pair's_order": {"agree": 82, "disagree": 4, "too_close_to_tell": 5}, "mean_difference": -0.224, "mean_absolute_difference_as_percent_of_the_mean_size": 46.9, "mean_absolute_difference_in_changes_between_members_as_percent_of_their_mean_size": 18.5}, "ωB97M-V against r²SCAN+rVV10": {"on_each_member's_sign": {"agree": 2, "disagree": 0}, "on_each_pair's_order": {"agree": 1, "disagree": 0}, "mean_difference": -0.29, "mean_absolute_difference_as_percent_of_the_mean_size": 23.0, "mean_absolute_difference_in_changes_between_members_as_percent_of_their_mean_size": 12.5}, "RPBE against r²SCAN+rVV10": {"on_each_member's_sign": {"agree": 10, "disagree": 2, "too_close_to_tell": 2}, "on_each_pair's_order": {"agree": 80, "disagree": 5, "too_close_to_tell": 6}, "mean_difference": 0.556, "mean_absolute_difference_as_percent_of_the_mean_size": 116.6, "mean_absolute_difference_in_changes_between_members_as_percent_of_their_mean_size": 28.4}}}, {"quantity": "the adsorption energy, in eV", "methods_and_checks": ["Plane-wave PAW DFT on slabs in the DFT code, with no zero-point terms. A learned potential proposed the structures, r²SCAN+rVV10 converged them, and any other method is a single point on those. This sort of step missed our check against measurements. Against 3 measured activation energies of hydrides' and HCl's sticking on Si(001) and Ge(001), with zero-point terms added and the lowest of our mechanisms for each, r²SCAN+rVV10 was off by 0.33 eV on average (98% of their mean size), and too low in each. On the same structures the error was 0.26 eV (77%) in HSE06-D3(BJ), 0.21 eV (62%) in rev-vdW-DF2, 0.19 eV (57%) in RPBE. An apparent activation energy of sticking is only a rough measure of the saddle's energy from the gas. RPBE has no dispersion term, so can put a state that dispersion binds, as it does a large adsorbed molecule, far too high. The methods' agreement is therefore also counted without it."], "members": [{"member": "Al(CH₃)₃(g) → Al(CH₃)₂* + CH₃*", "note": "Its own record lists a doubt. One of its states has partly filled levels, and so no true spin state. The program warned of one of its states in HSE06-D3(BJ).", "r²SCAN+rVV10": -0.97, "HSE06-D3(BJ)": -0.76, "rev-vdW-DF2": -1.1, "RPBE": -0.03}, {"member": "AlCl₃(g) → AlCl₂* + Cl*", "note": "Its own record lists a doubt.", "r²SCAN+rVV10": -3.08, "HSE06-D3(BJ)": -3.58, "rev-vdW-DF2": -3.24, "RPBE": -2.03, "ωB97M-V": -3.64}, {"member": "BH₃(g) → BH₂* + H*", "note": "Its own record lists a doubt. One of its states has partly filled levels, and so no true spin state.", "r²SCAN+rVV10": -1.38, "HSE06-D3(BJ)": -1.09, "rev-vdW-DF2": -1.61, "RPBE": -1.09}, {"member": "CH₃Cl(g) → CH₃* + Cl*", "note": "Its own record lists a doubt.", "r²SCAN+rVV10": -0.28, "HSE06-D3(BJ)": -0.35, "rev-vdW-DF2": -0.29, "RPBE": 0.06}, {"member": "C₃H₈(g) → CH(CH₃)₂* + H*", "note": "Its own record lists a doubt.", "r²SCAN+rVV10": -0.32, "HSE06-D3(BJ)": -0.4, "rev-vdW-DF2": -0.31, "RPBE": 0.18}, {"member": "GeH₄(g) → GeH₃* + H*", "note": "Its own record lists a doubt.", "r²SCAN+rVV10": -0.26, "HSE06-D3(BJ)": -0.38, "rev-vdW-DF2": -0.26, "RPBE": 0.14}, {"member": "H₂O(g) → OH* + H*", "note": "Its own record lists a doubt.", "r²SCAN+rVV10": -0.32, "HSE06-D3(BJ)": -0.31, "rev-vdW-DF2": -0.32, "RPBE": -0.09}, {"member": "NH₃(g) → NH₂* + H*", "note": "Its own record lists a doubt.", "r²SCAN+rVV10": -0.98, "HSE06-D3(BJ)": -1.2, "rev-vdW-DF2": -1.23, "RPBE": -0.58, "ωB97M-V": -1.38}, {"member": "PH₃(g) → PH₂* + H*", "note": "Its own record lists a doubt.", "r²SCAN+rVV10": -1.6, "HSE06-D3(BJ)": -1.92, "rev-vdW-DF2": -1.71, "RPBE": -0.97, "ωB97M-V": -1.93}, {"member": "SiCl₃CH₃(g) → SiCl₂CH₃* + Cl*", "note": "Its own record lists a doubt.", "r²SCAN+rVV10": -0.43, "HSE06-D3(BJ)": -0.61, "rev-vdW-DF2": -0.43, "RPBE": 0.18}, {"member": "SiCl₄(g) → SiCl₃* + Cl*", "note": "Its own record lists a doubt.", "r²SCAN+rVV10": -0.39, "HSE06-D3(BJ)": -0.58, "rev-vdW-DF2": -0.38, "RPBE": 0.23}, {"member": "SiF₄(g) → SiF₃* + F*", "note": "Its own record lists a doubt. One of its states has partly filled levels, and so no true spin state.", "r²SCAN+rVV10": -0.32, "HSE06-D3(BJ)": -0.36, "rev-vdW-DF2": -0.27, "RPBE": 0.16}, {"member": "SiHCl₃(g) → SiCl₃* + H*", "note": "Its own record lists a doubt.", "r²SCAN+rVV10": -0.4, "HSE06-D3(BJ)": -0.6, "rev-vdW-DF2": -0.41, "RPBE": 0.17}, {"member": "SiHCl₃(g) → SiHCl₂* + Cl*", "note": "Its own record lists a doubt.", "r²SCAN+rVV10": -0.39, "HSE06-D3(BJ)": -0.57, "rev-vdW-DF2": -0.38, "RPBE": 0.22}, {"member": "SiH₂Cl₂(g) → SiHCl₂* + H*", "note": "Its own record lists a doubt.", "r²SCAN+rVV10": -0.38, "HSE06-D3(BJ)": -0.55, "rev-vdW-DF2": -0.38, "RPBE": 0.17}, {"member": "SiH₂Cl₂(g) → SiH₂Cl* + Cl*", "note": "Its own record lists a doubt. The program warned of one of its states in rev-vdW-DF2 and RPBE.", "r²SCAN+rVV10": -0.37, "HSE06-D3(BJ)": -0.53, "rev-vdW-DF2": -0.36, "RPBE": 0.2}, {"member": "SiH₃CH₃(g) → SiH₂CH₃* + H*", "note": "Its own record lists a doubt.", "r²SCAN+rVV10": -0.32, "HSE06-D3(BJ)": -0.46, "rev-vdW-DF2": -0.34, "RPBE": 0.16}, {"member": "SiH₃Cl(g) → SiH₃* + Cl*", "note": "Its own record lists a doubt. The program warned of one of its states in rev-vdW-DF2.", "r²SCAN+rVV10": -0.32, "HSE06-D3(BJ)": -0.46, "rev-vdW-DF2": -0.32, "RPBE": 0.2}, {"member": "SiH₄(g) → SiH₃* + H*", "note": "Its own record lists a doubt.", "r²SCAN+rVV10": -0.26, "HSE06-D3(BJ)": -0.37, "rev-vdW-DF2": -0.26, "RPBE": 0.14}, {"member": "Si₂H₆(g) → SiH₃* + SiH₃*", "r²SCAN+rVV10": -0.36, "HSE06-D3(BJ)": -0.56, "rev-vdW-DF2": -0.38, "RPBE": 0.28, "ωB97M-V": -0.48}], "agreement": {"margin": 0.03, "all methods but RPBE": {"on_each_member's_sign": {"agree": 20, "disagree": 0}, "on_each_pair's_order": {"agree": 147, "disagree": 5, "too_close_to_tell": 38}}, "all methods": {"on_each_member's_sign": {"agree": 5, "disagree": 14, "too_close_to_tell": 1}, "on_each_pair's_order": {"agree": 83, "disagree": 55, "too_close_to_tell": 52}}, "HSE06-D3(BJ) against r²SCAN+rVV10": {"on_each_member's_sign": {"agree": 20, "disagree": 0}, "on_each_pair's_order": {"agree": 151, "disagree": 4, "too_close_to_tell": 35}, "mean_difference": -0.126, "mean_absolute_difference_as_percent_of_the_mean_size": 26.9, "mean_absolute_difference_in_changes_between_members_as_percent_of_their_mean_size": 29.7}, "rev-vdW-DF2 against r²SCAN+rVV10": {"on_each_member's_sign": {"agree": 20, "disagree": 0}, "on_each_pair's_order": {"agree": 153, "disagree": 0, "too_close_to_tell": 37}, "mean_difference": -0.0425, "mean_absolute_difference_as_percent_of_the_mean_size": 7.8, "mean_absolute_difference_in_changes_between_members_as_percent_of_their_mean_size": 14.4}, "ωB97M-V against r²SCAN+rVV10": {"on_each_member's_sign": {"agree": 4, "disagree": 0}, "on_each_pair's_order": {"agree": 6, "disagree": 0}, "mean_difference": -0.352, "mean_absolute_difference_as_percent_of_the_mean_size": 23.4, "mean_absolute_difference_in_changes_between_members_as_percent_of_their_mean_size": 15.8}, "RPBE against r²SCAN+rVV10": {"on_each_member's_sign": {"agree": 5, "disagree": 14, "too_close_to_tell": 1}, "on_each_pair's_order": {"agree": 89, "disagree": 46, "too_close_to_tell": 55}, "mean_difference": 0.541, "mean_absolute_difference_as_percent_of_the_mean_size": 82.5, "mean_absolute_difference_in_changes_between_members_as_percent_of_their_mean_size": 36.2}}}, {"quantity": "the reaction energy, in eV", "methods_and_checks": ["Plane-wave PAW DFT on slabs in the DFT code, with no zero-point terms. A learned potential proposed the structures, r²SCAN+rVV10 converged them, and any other method is a single point on those. This sort of step missed our check against measurements. Against 3 measured activation energies of hydrides' and HCl's sticking on Si(001) and Ge(001), with zero-point terms added and the lowest of our mechanisms for each, r²SCAN+rVV10 was off by 0.33 eV on average (98% of their mean size), and too low in each. On the same structures the error was 0.26 eV (77%) in HSE06-D3(BJ), 0.21 eV (62%) in rev-vdW-DF2, 0.19 eV (57%) in RPBE. An apparent activation energy of sticking is only a rough measure of the saddle's energy from the gas. RPBE has no dispersion term, so can put a state that dispersion binds, as it does a large adsorbed molecule, far too high. The methods' agreement is therefore also counted without it."], "members": [{"member": "Al(CH₃)₃(g) → Al(CH₃)₂* + CH₃*", "note": "Its own record lists a doubt. One of its states has partly filled levels, and so no true spin state.", "r²SCAN+rVV10": -4.1, "HSE06-D3(BJ)": -4.53, "rev-vdW-DF2": -4.2, "RPBE": -2.92}, {"member": "B(CH₃)₃(g) → B(CH₃)₂* + CH₃*", "note": "Its own record lists a doubt.", "r²SCAN+rVV10": -3.52, "HSE06-D3(BJ)": -3.88, "rev-vdW-DF2": -3.69, "RPBE": -2.34, "ωB97M-V": -4.15}, {"member": "BH₃(g) → BH₂* + H*", "note": "Its own record lists a doubt. One of its states has partly filled levels, and so no true spin state.", "r²SCAN+rVV10": -4.57, "HSE06-D3(BJ)": -4.83, "rev-vdW-DF2": -4.66, "RPBE": -4.09}, {"member": "CH₃Cl(g) → CH₃* + Cl*", "note": "Its own record lists a doubt.", "r²SCAN+rVV10": -3.48, "HSE06-D3(BJ)": -3.75, "rev-vdW-DF2": -3.66, "RPBE": -2.67}, {"member": "C₃H₈(g) → CH(CH₃)₂* + H*", "note": "Its own record lists a doubt.", "r²SCAN+rVV10": -2.92, "HSE06-D3(BJ)": -3.23, "rev-vdW-DF2": -3.08, "RPBE": -1.95}, {"member": "GeH₄(g) → GeH₃* + H*", "note": "Its own record lists a doubt.", "r²SCAN+rVV10": -4.09, "HSE06-D3(BJ)": -4.48, "rev-vdW-DF2": -4.16, "RPBE": -3.43}, {"member": "H₂O(g) → OH* + H*", "note": "Its own record lists a doubt.", "r²SCAN+rVV10": -2.7, "HSE06-D3(BJ)": -2.84, "rev-vdW-DF2": -2.88, "RPBE": -2.36}, {"member": "NH₃(g) → NH₂* + H*", "note": "Its own record lists a doubt.", "r²SCAN+rVV10": -2.89, "HSE06-D3(BJ)": -3.12, "rev-vdW-DF2": -3.08, "RPBE": -2.47, "ωB97M-V": -3.39}, {"member": "PH₃(g) → PH₂* + H*", "note": "Its own record lists a doubt.", "r²SCAN+rVV10": -3.9, "HSE06-D3(BJ)": -4.27, "rev-vdW-DF2": -4.0, "RPBE": -3.27, "ωB97M-V": -4.43}, {"member": "SiCl₃CH₃(g) → SiCl₂CH₃* + Cl*", "note": "Its own record lists a doubt.", "r²SCAN+rVV10": -2.37, "HSE06-D3(BJ)": -2.92, "rev-vdW-DF2": -2.6, "RPBE": -1.07}, {"member": "SiCl₄(g) → SiCl₃* + Cl*", "note": "Its own record lists a doubt.", "r²SCAN+rVV10": -2.49, "HSE06-D3(BJ)": -3.07, "rev-vdW-DF2": -2.73, "RPBE": -1.22}, {"member": "SiF₄(g) → SiF₃* + F*", "note": "Its own record lists a doubt. One of its states has partly filled levels, and so no true spin state.", "r²SCAN+rVV10": -1.82, "HSE06-D3(BJ)": -2.1, "rev-vdW-DF2": -2.03, "RPBE": -1.14}, {"member": "SiHCl₃(g) → SiCl₃* + H*", "note": "Its own record lists a doubt.", "r²SCAN+rVV10": -4.33, "HSE06-D3(BJ)": -4.86, "rev-vdW-DF2": -4.41, "RPBE": -3.22}, {"member": "SiHCl₃(g) → SiHCl₂* + Cl*", "note": "Its own record lists a doubt.", "r²SCAN+rVV10": -2.72, "HSE06-D3(BJ)": -3.25, "rev-vdW-DF2": -2.93, "RPBE": -1.57}, {"member": "SiH₂Cl₂(g) → SiHCl₂* + H*", "note": "Its own record lists a doubt.", "r²SCAN+rVV10": -4.46, "HSE06-D3(BJ)": -4.93, "rev-vdW-DF2": -4.52, "RPBE": -3.49}, {"member": "SiH₂Cl₂(g) → SiH₂Cl* + Cl*", "note": "Its own record lists a doubt.", "r²SCAN+rVV10": -2.78, "HSE06-D3(BJ)": -3.26, "rev-vdW-DF2": -2.97, "RPBE": -1.76}, {"member": "SiH₃CH₃(g) → SiH₂CH₃* + H*", "note": "Its own record lists a doubt.", "r²SCAN+rVV10": -4.28, "HSE06-D3(BJ)": -4.69, "rev-vdW-DF2": -4.34, "RPBE": -3.46}, {"member": "SiH₃Cl(g) → SiH₃* + Cl*", "note": "Its own record lists a doubt.", "r²SCAN+rVV10": -2.76, "HSE06-D3(BJ)": -3.18, "rev-vdW-DF2": -2.95, "RPBE": -1.88}, {"member": "SiH₄(g) → SiH₃* + H*", "note": "Its own record lists a doubt.", "r²SCAN+rVV10": -4.32, "HSE06-D3(BJ)": -4.7, "rev-vdW-DF2": -4.37, "RPBE": -3.65}, {"member": "Si₂H₆(g) → SiH₃* + SiH₃*", "r²SCAN+rVV10": -4.42, "HSE06-D3(BJ)": -4.94, "rev-vdW-DF2": -4.47, "RPBE": -3.21, "ωB97M-V": -5.14}], "agreement": {"margin": 0.03, "all methods but RPBE": {"on_each_member's_sign": {"agree": 20, "disagree": 0}, "on_each_pair's_order": {"agree": 170, "disagree": 8, "too_close_to_tell": 12}}, "all methods": {"on_each_member's_sign": {"agree": 20, "disagree": 0}, "on_each_pair's_order": {"agree": 152, "disagree": 28, "too_close_to_tell": 10}}, "HSE06-D3(BJ) against r²SCAN+rVV10": {"on_each_member's_sign": {"agree": 20, "disagree": 0}, "on_each_pair's_order": {"agree": 171, "disagree": 8, "too_close_to_tell": 11}, "mean_difference": -0.396, "mean_absolute_difference_as_percent_of_the_mean_size": 11.5, "mean_absolute_difference_in_changes_between_members_as_percent_of_their_mean_size": 14.2}, "rev-vdW-DF2 against r²SCAN+rVV10": {"on_each_member's_sign": {"agree": 20, "disagree": 0}, "on_each_pair's_order": {"agree": 182, "disagree": 0, "too_close_to_tell": 8}, "mean_difference": -0.14, "mean_absolute_difference_as_percent_of_the_mean_size": 4.1, "mean_absolute_difference_in_changes_between_members_as_percent_of_their_mean_size": 7.8}, "ωB97M-V against r²SCAN+rVV10": {"on_each_member's_sign": {"agree": 4, "disagree": 0}, "on_each_pair's_order": {"agree": 6, "disagree": 0}, "mean_difference": -0.595, "mean_absolute_difference_as_percent_of_the_mean_size": 16.2, "mean_absolute_difference_in_changes_between_members_as_percent_of_their_mean_size": 15.3}, "RPBE against r²SCAN+rVV10": {"on_each_member's_sign": {"agree": 20, "disagree": 0}, "on_each_pair's_order": {"agree": 166, "disagree": 15, "too_close_to_tell": 9}, "mean_difference": 0.887, "mean_absolute_difference_as_percent_of_the_mean_size": 25.8, "mean_absolute_difference_in_changes_between_members_as_percent_of_their_mean_size": 34.9}}}]}